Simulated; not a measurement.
{"title": "Diffusion of Rh through Au, by vacancies", "series": ["Guests in Au, on the host's site", "Rh in elemental metals, on the host's site"], "method": "Plane-wave PAW DFT in our DFT code, in a neutral periodic cell of the ideal crystal, of fixed size, at 0 K, with no zero-point energy or spin–orbit coupling. The learned potential PET-MAD-S 1.6 proposed starting structures, and gives none of the values. r²SCAN relaxed them with quicker settings: a 2×2×2 k-mesh, a smearing of 0.2 eV, coarser grids, larger cores for a host's late metals, and plane waves that fade out around 390 eV. r²SCAN's energies are single points at those structures, on a 6×6×6 mesh (interpolated from a coarser one) with that cutoff at 450 eV and a search for lower electronic and magnetic states, and are extrapolated from a smearing of 0.1 eV to none. PBEsol, RPBE and optB86b-vdW gave single points on the coarse mesh, with spin only where r²SCAN has moments and with those structures stretched to each one's own lattice, and take r²SCAN's correction for the mesh.", "search": "The potential found 3 forms and tried 30 paths between them. r²SCAN then made 4 relaxations, screened the saddles that could matter by single points, and made 2 climbing-image elastic bands, from bent starts. No saddle's vibrations were calculated. The search allows one vacancy, within 5.3 Å of the guest, and at most one host atom on a wrong site, so it leaves out clusters of vacancies. This is diffusion through the perfect lattice, while in a real film grain boundaries are often much faster.", "definitions": "The migration barrier is the highest saddle of the lowest path found on which the guest can travel without end, over the defect's lowest form. The pair has to travel as a whole, so the vacancy must also get round the guest, or leave it and come back. A binding energy is positive where the two attract. The activation energies are the highest saddle over the lone guest on its site, with and without the cost of making the vacancy, and hold at low temperature while few guests are paired. But where a vacancy costs less than the binding energy, most guests on these sites are paired in equilibrium, so the one with equilibrium vacancies counts from the pair, and equals the migration barrier. Clusters aren't allowed for. A guest that prefers another sort of site has to pay that difference too. A removed host atom joins the host. A relaxation volume is by how much the defect would swell a free crystal, and directions are on the conventional cell's three axes.", "known_errors": "Against measurements, the main method's activation energies were 7% off on average (0.23 eV, and at worst 32% too low, for Pt in Pt) for self-diffusion in 9 metals, and 6% off on average (0.22 eV, and at worst 17% too high, for Al in Zr) for 14 solutes in Ni, W, Ti and Zr. Differences between guests in one host were off by 0.28 eV, which is 74% of their mean size, and 10 of the 11 over 0.3 eV had the right sign. That misses our mark for the differences. The barrier wasn't checked apart from the other terms. In tests, a final mesh 1.6 times as dense moved 9 barriers by 0.01 eV on average (0.4% of their size, and 0.03 eV at most), and 21 vacancies' formation energies by 0.03 eV on average (1.4% of their size, and 0.13 eV at most). Cells of twice the size moved 14 barriers by 0.09 eV on average (3.0% of their size, and 0.39 eV at most), and 12 vacancies' formation energies by 0.07 eV on average (2.3% of their size, and 0.29 eV at most). VASP in our DFT code's place moved 7 barriers by 0.01 eV on average (0.3% of their size, and 0.02 eV at most), and 4 vacancies' formation energies by 0.01 eV on average (0.3% of their size, and 0.02 eV at most). The search can miss a lower path or form. Of 53 routes that a test searched again, twice as hard and with other potentials, 4 ended with a saddle or a resting form over 0.1 eV lower, and 2 with one that much higher, by up to 23% of the barrier. Binding energies are less sure in proportion. The denser mesh moved 7 of them by 0.03 eV on average (9% of their size, and 0.06 eV at most), and the larger cells moved 10 by 0.04 eV (10%, and 0.14 eV at most).", "host": {"name": "Au", "structure": "face-centred cubic", "space_group": "Fm-3m (225)", "r²SCAN lattice constants, Å": [4.125, 4.125, 4.125], "r²SCAN bulk modulus, GPa": 154, "supercell": "108 sites, at least 12.37 Å from their images"}, "values": {"migration barrier, eV": {"r²SCAN": 1.35, "PBEsol": 1.53, "RPBE": 1.29, "optB86b-vdW": 1.4}, "vacancy's formation energy, eV": {"r²SCAN": 0.43, "PBEsol": 0.66, "RPBE": 0.29, "optB86b-vdW": 0.61}, "activation energy with equilibrium vacancies, eV": {"r²SCAN": 1.77, "PBEsol": 2.19, "RPBE": 1.57, "optB86b-vdW": 2.01}, "binding energy of the lowest pair, eV": {"r²SCAN": 0.01, "PBEsol": 0.0, "RPBE": 0.0, "optB86b-vdW": 0.0}, "activation energy at a fixed concentration of vacancies, eV": {"r²SCAN": 1.34, "PBEsol": 1.54, "RPBE": 1.29, "optB86b-vdW": 1.39}, "r²SCAN binding energy of a pair 5.05 Å apart, eV": -0.02, "the path's highest hop that moves the guest": {"in which": "the guest moves 3.0 Å", "its top over the lowest pair, eV": {"r²SCAN": 1.35, "PBEsol": 1.53, "RPBE": 1.29, "optB86b-vdW": 1.4}}, "directions": "That barrier is for travel in all three dimensions.", "agreement": "r²SCAN, PBEsol, RPBE and optB86b-vdW put the migration barrier from 1.29 to 1.53 eV, a spread of 18% of r²SCAN's value."}, "rates": {"about": "Each is log₁₀ of a rate in s⁻¹, as ν exp(−E/kT) with that functional's energy. ν is 2.3 THz, the frequency in a sine-shaped well of the limiting hop's r²SCAN height, length and mass. That leaves out the entropy and the number of equivalent hops, which can add two or more decades, and an error of 0.1 eV is 0.75 decades at 400 °C.", "one pair's passages over the highest saddle": {"100 °C": {"r²SCAN": -5.9, "PBEsol": -8.4, "RPBE": -5.1, "optB86b-vdW": -6.5}, "400 °C": {"r²SCAN": 2.2, "PBEsol": 0.9, "RPBE": 2.7, "optB86b-vdW": 1.9}, "800 °C": {"r²SCAN": 6.0, "PBEsol": 5.2, "RPBE": 6.3, "optB86b-vdW": 5.8}}, "one guest atom's, with equilibrium vacancies": {"100 °C": {"r²SCAN": -11.6, "PBEsol": -17.3, "RPBE": -8.9, "optB86b-vdW": -14.7}, "400 °C": {"r²SCAN": -0.9, "PBEsol": -4.1, "RPBE": 0.6, "optB86b-vdW": -2.6}, "800 °C": {"r²SCAN": 4.0, "PBEsol": 2.1, "RPBE": 5.0, "optB86b-vdW": 2.9}}}, "the lowest form, in r²SCAN": {"form": "The guest is on a site of Au, 0.02 Å from its centre. Empty site: Au (4.1 Å from the guest).", "guest's nearest atoms' distances, Å": {"Au": [2.87, 2.87, 2.87, 2.87, 2.87, 2.87, 2.87, 2.87, 2.89, 2.89, 2.89, 2.89]}, "guest's Bader charge, e": 0.15, "guest's Bader volume, Å³": 15.5, "guest's moment, μB": 0.0, "relaxation volume, Å³": -10.5, "atoms around the guest (x y z from it, Å)": "Au -2.03 0.00 2.03; Au 2.03 0.00 2.03; Au 2.00 -2.06 0.00; Au -2.03 0.00 -2.03; Au -2.00 -2.06 0.00; Au 2.03 0.00 -2.03; Au 0.00 -2.06 -2.00; Au 0.00 -2.06 2.00; Au 0.00 2.05 -2.03; Au 2.03 2.05 0.00; Au 0.00 2.05 2.03; Au -2.03 2.05 0.00"}, "the highest saddle, in r²SCAN": {"on a hop in which": "the guest moves 3.0 Å", "guest's nearest atoms' distances, Å": {"Au": [2.67, 2.67, 2.67, 2.67, 2.97, 2.97, 3.01, 3.02]}, "guest's Bader charge, e": 0.17, "guest's Bader volume, Å³": 18.7, "guest's moment, μB": 0.0, "relaxation volume, Å³": -6.6, "atoms around the guest (x y z from it, Å)": "Au 1.02 -1.03 -2.24; Au 1.02 -1.03 2.24; Au -1.05 1.05 2.23; Au -1.05 1.05 -2.23; Au 2.85 -0.85 0.00; Au 0.85 -2.85 0.00; Au -0.88 2.88 0.00; Au -2.88 0.88 0.00"}, "path": {"about": "Energies here are r²SCAN's with the quicker settings, over form A, which is the lowest with the final ones. These hops can be repeated without end, and each round advances the guest by 2.06 Å along [1 0 0] on average.", "forms": {"A": {"energy, eV": 0.0, "form": "The guest is on a site of Au, 0.02 Å from its centre. Empty site: Au (4.1 Å from the guest)."}, "B": {"energy, eV": 0.18, "form": "The guest is on a site of Au, 0.04 Å from its centre. Empty site: Au (3.0 Å from the guest)."}}, "hops": [{"from": "A", "to": "B", "in which": "an atom of Au moves 2.82 Å", "top, eV": 0.61}, {"from": "B", "to": "B", "in which": "the guest moves 3.0 Å"}, {"from": "B", "to": "A", "in which": "an atom of Au moves 2.82 Å", "top, eV": 0.61}]}, "run_times": ["r²SCAN relaxation of the perfect supercell, in our DFT code (108 atoms): 112 s on 16 vCPUs (AMD EPYC).", "r²SCAN single points at the full cutoff, on the fine mesh with a search for lower electronic states, and on the coarse mesh, in our DFT code, 6 runs (107 to 108 atoms): 39 to 124 s each on one H100.", "single points in PBEsol, RPBE, optB86b-vdW, in our DFT code, 4 runs (107 to 108 atoms): 10 to 20 s each on one H100.", "relaxations of a reference crystal or molecule in each functional, in our DFT code, 4 runs (1 atoms): 6 to 14 s each on 8 vCPUs (AMD EPYC, Intel Xeon).", "a search for forms and paths with the learned potential PET-MAD-S 1.6, which only proposes structures (107 atoms): 398 s on 8 vCPUs (Intel Xeon).", "a stretch of the search for the lowest path, which is many r²SCAN relaxations and elastic bands, in our DFT code (107 atoms): 58 s on one H100.", "a search for single sites' forms with the learned potential PET-MAD-S 1.6, which only proposes structures, 2 runs (107 to 108 atoms): 75 to 205 s each on 4 vCPUs (AMD EPYC, Intel Xeon).", "r²SCAN relaxations of one site, in our DFT code, 2 runs (107 to 108 atoms): 84 to 398 s each on 8 vCPUs (AMD EPYC, AMD EPYC 9755)."]}